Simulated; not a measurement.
{"formula": "NiS2", "space_group": "Pa-3", "property": "barrier to an atom's migration", "of": {"atom": "S", "mechanism": "vacancy", "path": "the easiest"}, "method": {"name": "HSE06 in a supercell, on paths from nudged elastic bands in the learned potential PET-OMat", "program": "The DFT code, with UPET 0.3.1 and ASE 3.30 for the paths", "known_error": "In our tests on 21 barriers of charged defects in insulators, nearly all of them vacancies, HSE06 missed the measured one by 0.16 eV on average and was too low in 17, where r²SCAN missed by 0.13 eV; none of those defects was neutral; none of those tests was on a magnet."}, "notes": ["The barrier is the least energy, above the lowest form of one isolated vacancy, at which the hops that were found join into an endless path. The energy to make the vacancy, its binding to other defects, and zero-point motion are left out.", "The potential's own figures come from structures that the learned potential PET-OMat relaxed and DFT didn't. The potential was trained on PBE.", "HSE06 samples the supercell's whole zone with a mesh of 4 k-points.", "The search follows a limited number of forms and hops, and can miss a lower path.", "Fixed settings of the search for hops, unless a run says otherwise: BFGS relaxes the defect's forms to 0.015 eV/Å or for 150 steps, whichever comes first. Each hop is first relaxed halfway along, in up to 5 of the roomiest ways past the atoms in between. Only hops that may bear on a barrier, and a few more, get a band, by one of those ways. Another way gets one only if its middle lies below that band's top, so a lower way can be missed. A band starts with 5 to 9 images between its ends, and has springs of 1 eV/Å² and the improved tangent. FIRE moves it to 0.3 eV/Å or for 25 steps, and then, with its top image climbing and looser limits for the others, to 0.04 eV/Å or for 80 steps. A band that passes a resting place is split there. A top image that hasn't settled is then moved on its own, by BFGS. A hop is given up if its ends relax to other places, if over 0.12 eV/Å is left on its top image, or if an atom jumps over 2.2 Å between images. In a larger cell BFGS relaxes each form and saddle to 0.01 eV/Å or for 110 steps, with a saddle kept from moving along its unstable mode, or along its band if none is found. It counts as lost there if its fastest atom's distance to one of its 4 nearest neighbours changes by over 0.3 Å. Any band still running 120 minutes into the search is stopped, and so is any relaxation at 180 minutes.", "Fixed settings of the denser bands in PET-OMat: up to 12 hops that still have no saddle, and may decide the easiest path or the barrier that was asked for, get such bands from two starts, and keep the lower. Those have 7 to 35 images between their ends, whatever number the run has set, and springs of 5 eV/Å². FIRE moves them whole for up to 250 steps, and only then do their top images climb, by BFGS. They are given up 220 minutes into the search, and in this potential the search's other two limits on time are 180 minutes longer than usual.", "Fixed settings of DFT's correction of a hop: it takes up to 10 quasi-Newton steps, which start from the potential's force constants and move no atom over 0.2 Å. They end once the next is predicted to change the energy by under 0.02 eV, or 0.06 after the last that is allowed, and that change is added. A saddle whose first forces reach 0.15 eV/Å (rms) is also tested by a step off it, if any step is left. HSE06 takes its own such steps after the semilocal functional's, from that one's geometry and force constants wherever it has settled the cell.", "The remaining notes are on the crystal's structure and ground state.", "r²SCAN's large moments can open a gap in a chalcogenide or pnictide of Fe, Co or Ni that is really a metal, as FeSe is, though a real gap may also be over twice as wide.", "r²SCAN can choose the wrong magnetic order, or give one to a crystal that really has none."], "caution": "Some of these results are doubtful; see the notes after them.", "values": {"barrier_eV": 2.27, "path_crosses_the_crystal": "in all three directions", "hops_calculated_in_DFT": [{"between": "two S sites", "length_Å": 3.29, "saddle_above_the_lowest_form_eV": 2.27}, {"between": "two S sites", "length_Å": 3.5, "saddle_above_the_lowest_form_eV": 2.5}], "neighbours_of_the_moving_atom": {"at_the_limiting_saddle": "2 Ni at 2.22 to 2.29 Å and 1 S at 2.16 Å", "nearest_other_atom_there": "S at 2.90 Å", "nearest_Ni_there_had_they_not_moved": "2.04 Å", "nearest_Ni_when_it_is_on_its_lattice_site": "3 at 2.40 Å"}, "by_the_learned_potential_alone": {"barrier_without_size_correction_eV": 1.02, "energies_along_the_limiting_hop_without_size_correction_eV": [0.0, 0.53, 1.02, 0.81, 0.6, 0.31, 0.0], "limiting_hop_bows_by_Å": 0.3}}, "structure": {"cell": {"a": 5.695}, "sites": [["Ni", "4a", 0, 0, 0], ["S", "8c", 0.3953, 0.3953, 0.3953]], "relaxed_in": "r²SCAN", "starting_structure": "a measured one from the Crystallography Open Database"}, "ground_state": {"method": "r²SCAN", "program": "dft", "energy_above_hull_meV_per_atom": 0, "magnetic_order": "antiferromagnetic"}, "notes_on_the_results": {"notes": ["Those differ slightly, which adds to the error of any difference between the runs, and can by itself fail a check.", "The supercell has 96 atoms and repeats every 11.4 Å, with the crystal's lattice held. The supercell is neutral, but its vacancy may pass charge to the crystal's bands, and a real one may be charged. The lattice is r²SCAN's, and HSE06's own could give another barrier.", "The barrier isn't corrected for the strain between the defect and its periodic copies, which is often worth 0.1 eV. The potential's correction, from a cell of 192 atoms (16.1 Å), wasn't applied, since the potential misses HSE06's energy for a form or saddle here by over 0.2 eV. The potential's own barrier is about the same in both cells, at 1.02 and 1.01 eV.", "For comparison, r²SCAN by the DFT code puts the limiting saddle 1.91 eV above the same form of the vacancy, in the same supercell, where HSE06 has 2.27.", "The supercell's net moment is 0.0 μB with the vacancy at rest, and 0.0 at the saddle. Each was started from one pattern of spins, and other states of the spins or orbitals, which weren't searched, could shift the barrier.", "On the vacancy as r²SCAN had relaxed it, HSE06 found forces of 0.17 eV/Å (rms), and took 2 steps, which moved atoms by up to 0.04 Å. On the saddle as r²SCAN had relaxed it, HSE06 found forces of 0.33 eV/Å (rms), and took 6 steps, which moved atoms by up to 0.16 Å.", "Of 3 candidate hops, the potential has a finished band for each. With no correction for the cell's size, it has the limiting hop's top at 1.02 eV. The lowest hop that this calculation left to the potential is one of 2.07 Å along ⟨111⟩, with its top at 0.62 eV.", "For such a defect a potential can be much farther from DFT than for a simple ion in a salt. To the potential this lattice is stretched, with a mean tension of 3.4 GPa, which can shift its own values. PET-OMat takes no spins as input, and learned mostly from parallel ones.", "In the supercell the potential has 1.02 eV for the saddle that limits its own easiest path, and on the same structures, with no atom moved, a second potential, MACE-MPA-0, has 1.03 eV."]}, "run_times": {"this_property": ["PBEsol+U single point, 6 runs (24 atoms, 2×2×2 k-mesh, spin-polarised): 4 to 48 s each on 4 vCPUs (Intel Xeon 6975P-C), summing to 1.7 min.", "PBEsol+U search for the lowest filling of the orbitals (24 atoms, 2×2×2 k-mesh, spin-polarised, light settings): 57 s on 4 vCPUs (Intel Xeon 6975P-C).", "HSE06 single point, 2 runs (24 atoms, 2×2×2 k-mesh, spin-polarised): 17 to 20 s each on 16 vCPUs (AMD EPYC).", "HSE06 single point, 15 runs (95 atoms, 4 k-points, spin-polarised): 2.2 to 3.5 min each on 32 vCPUs (AMD EPYC), summing to 46 min.", "r²SCAN single point (24 atoms, 2×2×2 k-mesh, spin-polarised): 10 s on 4 vCPUs (AMD EPYC).", "r²SCAN single point, 9 runs (95 atoms, 4 k-points, spin-polarised): 23 to 75 s each on 16 vCPUs (AMD EPYC), summing to 6.4 min.", "The learned potential PET-OMat, relaxations and nudged elastic bands for a vacancy's hops, then single points of the smaller cell in MACE-MPA-0 (95 atoms, at least 3 paths, minima and saddles relaxed again with 191 atoms): 6.1 min on 16 vCPUs (AMD EPYC).", "The learned potential PET-OMat, finite-difference Hessian to precondition DFT's steps, 3 runs (95 atoms): 52 s to 2.1 min each on 4 vCPUs, summing to 5.0 min.", "r²SCAN single point, with its SCF unconverged (95 atoms, 4 k-points, spin-polarised): 11 min on 16 vCPUs (AMD EPYC).", "r²SCAN single point (95 atoms, 4 k-points, spin-polarised): 17 min on 32 vCPUs (AMD EPYC).", "r²SCAN single point (95 atoms, 4 k-points, spin-polarised): 4.7 min on 16 vCPUs (AMD EPYC).", "Together these used 42 vCPU-hours."]}}